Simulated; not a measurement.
{"formula": "C10H8Cl2N2OPb", "space_group": "C2", "property": "band gap under pressure", "method": {"name": "r²SCAN+rVV10, from cells of slightly less and more volume with the shape and atoms relaxed, at 0 K", "program": "dft", "known_error": "In our tests of r²SCAN on nine mostly stiff crystals without moments, the gap's dE/d ln V was on average 1.0 eV from the measured one and its dE/dP 7 meV per GPa, though a soft crystal's error per GPa can be many times that."}, "notes": ["Its molecules, chains or layers are only weakly bound to one another, so the modulus, and any slope per GPa, is rough.", "The slopes leave out spin–orbit coupling, which can change them.", "The remaining notes are on the crystal's structure and ground state.", "The gap in r²SCAN+rVV10 is typically 20 to 30% too narrow, by our tests."], "caution": "Some of these results are doubtful; see the notes after them.", "values": {"gap_slope_with_pressure_meV_per_GPa": -13.7, "gap_slope_with_log_volume_eV": 0.2, "least_direct_gap_slope_with_log_volume_eV": 0.66, "hydrostatic_bulk_modulus_GPa": 14.3}, "structure": {"cell": {"a": 16.554, "b": 3.995, "c": 17.797, "beta": 94.62}, "sites": [["N", "4c", 0.1162, 0, 0.4104], ["N", "4c", 0.1688, 0.0052, 0.8957], ["H", "4c", 0.04, 0.7476, 0.332], ["H", "4c", 0.077, 0.1883, 0.8219], ["H", "4c", 0.1186, 0.8704, 0.2252], ["H", "4c", 0.1392, 0.9753, 0.7084], ["H", "4c", 0.1668, 0.0767, 0.1405], ["H", "4c", 0.1992, 0.2623, 0.4799], ["H", "4c", 0.213, 0.911, 0.6208], ["H", "4c", 0.2366, 0.3041, 0.0355], ["Pb", "2a", 0, 0.0919, 0], ["Pb", "2b", 0, 0.8841, 0.5], ["C", "4c", 0.0953, 0.8948, 0.3402], ["C", "4c", 0.1402, -0.0342, 0.2801], ["C", "4c", 0.1331, 0.0477, 0.825], ["C", "4c", 0.1696, 0.9276, 0.7636], ["C", "4c", 0.1846, 0.1777, 0.4224], ["C", "4c", 0.2109, 0.1571, 0.2915], ["C", "4c", 0.2236, 0.2059, 0.1533], ["C", "4c", 0.2334, 0.2603, 0.3655], ["C", "4c", 0.2386, 0.8288, 0.9067], ["C", "4c", 0.2439, 0.7588, 0.7725], ["O", "4c", 0.1385, 0.1428, 0.9538], ["Cl", "4c", 0.0395, 0.5983, 0.1137], ["Cl", "4c", 0.0824, 0.355, 0.595]], "relaxed_in": "r²SCAN+rVV10", "starting_structure": "a measured one from the Crystallography Open Database"}, "ground_state": {"method": "r²SCAN+rVV10", "program": "dft", "energy_above_hull_meV_per_atom": 278, "band_gap_eV": 2.41, "band_gap_with_spin_orbit_eV": 2.38, "magnetic_order": "none"}, "notes_on_the_results": {"notes": ["With 2% less and more volume (steps of 0.02 in ln V), and the shape and atoms relaxed, the pressure changes by +0.30 and −0.27 GPa, which is a bulk modulus of 14.3 GPa. Each 1% of volume changes a by −0.06%, b by 0.64% and c by 0.37%, and the angles too.", "The r²SCAN+rVV10 gap changes by −7 meV when squeezed and by +1 meV when stretched, so dE/d ln V is 0.20 eV and dE/dP is −13.7 meV per GPa. The two sides differ, so that slope is rough.", "The least direct gap changes by −12 meV when squeezed and by +15 meV when stretched, so its dE/d ln V is 0.66 eV and its dE/dP is −46.1 meV per GPa.", "Its elastic constants didn't settle whether the structure is mechanically stable, and these results are for it with its symmetry kept.", "A slope of under 1 eV in the volume is within the method's error, so even its sign is unsure."]}, "run_times": {"this_property": ["r²SCAN+rVV10 relaxation in a fixed cell, 9 runs (48 atoms, 80 k-points): from 38 s (1 step) to 2.2 min (10 steps) on 16 vCPUs (AMD EPYC), summing to 13 min.", "r²SCAN+rVV10 single point with band energies, 3 runs (48 atoms, 24 k-points): from 20 s to 22 s (both of those: bands at 32 k-points) on 16 vCPUs (AMD EPYC), summing to 63 s.", "Together these used 3.7 vCPU-hours."]}}